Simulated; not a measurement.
{"formula": "Ga4GeSb2Se", "space_group": "I-42m", "property": "Seebeck coefficient against doping and temperature", "of": {"carriers": "holes"}, "method": {"name": "Boltzmann equation at a constant relaxation time, on HSE06's bands with spin–orbit coupling, as our own script fitted them to its levels and r²SCAN's", "program": "The DFT code and BoltzTraP2 26.3.1", "known_error": "In our tests on 16 doped crystals with gaps under 1 eV in r²SCAN, it missed 66 measured coefficients by 20 μV/K in the median, and nine in ten by under 70."}, "notes": ["BoltzTraP2 interpolated the bands from 207 k-points that symmetry leaves distinct, and misses further points near the edges by about 1 meV.", "The undoped values hang on the gap, and the coefficient above all on the assumption that electrons and holes have the same relaxation time. At 300 and 600 K they hold only for a perfect crystal, since a real one's defects can outnumber so few carriers. At 300 K the coefficient can be tens of μV/K off, since the sums count no state over 18 kT from the Fermi level.", "Each mass is that of one parabolic band with as many holes and the same conductivity or Seebeck coefficient. Those are of the holes alone, and count the undoped crystal's own among them.", "The values without an axis are for grains of all orientations side by side.", "While one sign of carrier conducts, the coefficient depends on how the relaxation time changes with energy, and not on its length. The second set of values has scattering in proportion to the density of states, which in doped crystals missed measurements by more, nearly always falling short, and sometimes had the wrong sign.", "Doping only moves the Fermi level in the static crystal's bands, which is crude at 10²¹ per cm³. Phonon drag and polarons are left out, and whether the crystal can be so doped or so heated isn't calculated.", "The remaining notes are on the crystal's structure and ground state.", "The ground state's two gaps alone don't show whether spin–orbit coupling has inverted the bands.", "With spin–orbit coupling a gap in r²SCAN+rVV10 is usually too narrow, unless the bands are inverted, so it needn't be nearer the real one than the gap without."], "caution": "Some of these results are doubtful; see the notes after them.", "structure": {"cell": {"a": 5.921, "c": 11.854}, "sites": [["Ga", "8i", 0.2395, 0.2395, 0.1182], ["Ge", "2a", 0, 0, 0], ["Sb", "4d", 0, 0.5, 0.25], ["Se", "2b", 0, 0, 0.5]], "relaxed_in": "r²SCAN+rVV10", "starting_structure": "a calculated one from the Alexandria database"}, "values": {"net_doping_per_cm3": [1e+18, 1e+19, 1e+20, 1e+21], "seebeck_coefficient_microvolt_per_K": {"300 K": [384, 214, 89, 35], "600 K": [514, 329, 164, 67], "900 K": [99, 389, 223, 95]}, "seebeck_coefficient_with_scattering_by_density_of_states_microvolt_per_K": {"300 K": [246, 102, 41, 14], "600 K": [371, 214, 86, 25], "900 K": [-216, 244, 129, 37]}, "seebeck_coefficient_by_axis_microvolt_per_K": {"a": {"300 K": [375, 209, 89, 36], "600 K": [512, 327, 165, 68], "900 K": [99, 390, 224, 96]}, "c": {"300 K": [404, 223, 89, 32], "600 K": [518, 332, 162, 63], "900 K": [99, 388, 220, 93]}}, "conductivity_over_relaxation_time_1e18_per_ohm_m_s": {"300 K": [0.081, 0.74, 6.4, 52], "600 K": [0.067, 0.66, 6.1, 51], "900 K": [0.14, 0.62, 5.8, 50]}, "conductivity_over_relaxation_time_by_axis_1e18_per_ohm_m_s": {"a": {"300 K": [0.085, 0.75, 6.3, 53], "600 K": [0.068, 0.66, 6.1, 52], "900 K": [0.14, 0.62, 5.8, 51]}, "c": {"300 K": [0.072, 0.71, 6.4, 49], "600 K": [0.066, 0.65, 6.1, 48], "900 K": [0.14, 0.61, 5.7, 47]}}, "undoped_seebeck_coefficient_microvolt_per_K": {"300 K": -580, "600 K": -309, "900 K": -213}, "undoped_seebeck_coefficient_with_scattering_by_density_of_states_microvolt_per_K": {"300 K": -865, "600 K": -453, "900 K": -322}, "undoped_seebeck_coefficient_by_axis_microvolt_per_K": {"a": {"300 K": -550, "600 K": -306, "900 K": -214}, "c": {"300 K": -640, "600 K": -315, "900 K": -211}}, "undoped_conductivity_over_relaxation_time_1e18_per_ohm_m_s": {"300 K": 1e-05, "600 K": 0.011, "900 K": 0.16}, "undoped_conductivity_over_relaxation_time_by_axis_1e18_per_ohm_m_s": {"a": {"300 K": 1.1e-05, "600 K": 0.011, "900 K": 0.16}, "c": {"300 K": 1e-05, "600 K": 0.011, "900 K": 0.15}}, "undoped_carriers_of_each_sign_per_cm3": {"300 K": 30000000000000.0, "600 K": 4.2e+16, "900 K": 6.6e+17}, "fermi_level_below_the_valence_band_top_eV": {"300 K": [-0.04, 0.03, 0.15, 0.44], "600 K": [-0.16, -0.03, 0.12, 0.43], "900 K": [-0.28, -0.12, 0.08, 0.41]}, "conductivity_mass_in_electron_masses": {"300 K": [0.35, 0.38, 0.44, 0.55], "600 K": [0.42, 0.43, 0.46, 0.55], "900 K": [0.46, 0.47, 0.49, 0.57]}, "seebeck_mass_in_electron_masses": {"300 K": [0.42, 0.5, 0.68, 1.2], "600 K": [0.62, 0.64, 0.75, 1.1], "900 K": [0.76, 0.77, 0.84, 1.1]}, "highest_power_factor_over_relaxation_time_1e10_W_per_m_K2_s": {"300 K": 6.2, "600 K": 23, "900 K": 45}, "doping_at_that_power_factor_per_cm3": {"300 K": 9e+20, "600 K": 9e+20, "900 K": 1e+21}, "seebeck_coefficient_at_that_power_factor_microvolt_per_K": {"300 K": 36, "600 K": 69, "900 K": 95}, "with_a_coefficient_of_at_least_100_microvolt_per_K": {"highest_power_factor_over_relaxation_time_1e10_W_per_m_K2_s": {"300 K": 5.0, "600 K": 21, "900 K": 45}, "doping_at_that_power_factor_per_cm3": {"300 K": 8e+19, "600 K": 4e+20, "900 K": 9e+20}, "seebeck_coefficient_at_that_power_factor_microvolt_per_K": {"300 K": 100, "600 K": 100, "900 K": 100}}, "gap_of_these_bands_eV": 0.58}, "ground_state": {"method": "r²SCAN+rVV10", "program": "dft", "energy_above_hull_meV_per_atom": 27, "magnetic_order": "none"}, "notes_on_the_results": {"notes": ["The bands are r²SCAN's, corrected by a fit to HSE06's own levels at 41 k-points. Near the edges the fit misses a point that is left out of it by about 6 meV, on average.", "The bands have a gap of 0.58 eV, against a gap of 0.21 eV in r²SCAN with spin–orbit coupling. HSE06 was made self-consistent on a thin k-mesh, which can widen a narrow gap by about 0.05 eV.", "Within 0.3 eV of their top, the valence bands have maxima at Γ (one valley) and at Γ (one valley, 0.07 eV lower).", "The undoped crystal's own electrons and holes change the coefficient by 10 μV/K or more up to 10¹⁹ per cm³ at 900 K, and the second set's often at heavier doping and lower temperature too. Those values hang on the gap, and on giving electrons and holes the same relaxation time.", "The highest power factor is sought among the dopings of 10¹⁷ to 10²¹ per cm³ that give the coefficient the carriers' own sign, and leave the Fermi level within 0.5 eV of the gap. At 900 K it is still rising at one of those limits. At 300, 600 and 900 K its coefficient is under 100 μV/K in size, so the carriers' own conduction of heat would leave a poor thermoelectric.", "The remaining notes are on the crystal's structure and ground state.", "In r²SCAN+rVV10, a gap as narrow as this crystal's is often half the real one, or less."]}, "run_times": {"this_property": ["r²SCAN single point, 2 runs (8 atoms): 13 s (75 k-points) and 19 s (200 k-points) on 4 vCPUs (AMD EPYC).", "r²SCAN single point with band energies, 3 runs (8 atoms, 147 k-points): from 18 s (bands at 3 k-points) to 37 s (bands at 70 k-points) on 4 vCPUs (AMD EPYC), summing to 76 s.", "r²SCAN+SOC single point with band energies, 7 runs (8 atoms, 5×5×5 k-mesh): from 12 s (bands at 5 k-points) to 42 s (bands at 90 k-points) on 16 vCPUs (AMD EPYC), summing to 2.6 min.", "Gaussian-process model of a hybrid's correction to the bands, 3 runs: 1 s each on 4 vCPUs (AMD EPYC), summing to 3 s.", "HSE06+SOC single point with band energies, 2 runs (8 atoms, 16 k-points, light settings): 2.6 min (bands at 16 k-points) and 3.5 min (bands at 20 k-points) on 16 vCPUs (AMD EPYC).", "BoltzTraP2, band interpolation and Boltzmann transport (8 atoms, 14 bands, 207 irreducible k-points): 8 s on 4 vCPUs (AMD EPYC).", "BoltzTraP2, band interpolation and search for valleys (8 atoms, 14 bands, 207 irreducible k-points): 7 s on 4 vCPUs (AMD EPYC).", "Together these used 2.5 vCPU-hours."]}}